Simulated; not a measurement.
{"formula": "TlMnScBr6", "space_group": "P-31c", "property": "Bader charges", "method": {"name": "r²SCAN+U+rVV10 (U = 1.7 eV on Mn), with Bader's analysis of the density", "program": "our DFT code", "known_error": "In our tests on over 100 crystals, our DFT code's and VASP's mean charges of an element differed by 0.01 e in the median, and by about 0.3 e at most, in perchlorates, where our DFT code's match a calculation with all the electrons."}, "notes": ["A Bader charge is not an oxidation state: in a salt it's usually smaller, and in an alloy it also counts how the atoms share the space.", "Our own script averages the atoms' charges, and gives any maximum of the density on a bond between two like atoms of a non-metal or metalloid to those atoms.", "The values leave out spin–orbit coupling.", "The remaining notes are on the crystal's structure and ground state.", "In our tests on five chlorides and bromides, the gap in r²SCAN with a U was up to 1.5 eV too narrow.", "r²SCAN+U+rVV10 can choose the wrong magnetic order, or give one to a crystal that really has none."], "caution": "The crystal's structure or ground state is in some doubt; see the notes after the results.", "structure": {"cell": {"a": 6.921, "c": 14.003}, "sites": [["Tl", "2b", 0, 0, 0], ["Mn", "2c", "1/3", "2/3", 0.25], ["Sc", "2d", "2/3", "1/3", 0.25], ["Br", "12i", 0.0039, 0.3763, 0.6397]], "relaxed_in": "r²SCAN+U+rVV10 (U = 1.7 eV on Mn)", "starting_structure": "a calculated one from the Alexandria database"}, "values": {"mean_charges_e": {"Tl": 0.73, "Mn": 1.36, "Sc": 1.93, "Br": -0.67}, "mean_basin_volumes_Å3": {"Tl": 32.5, "Mn": 12.2, "Sc": 10.4, "Br": 38.3}}, "ground_state": {"method": "r²SCAN+U+rVV10", "program": "our DFT code", "energy_above_hull_meV_per_atom": 34, "magnetic_order": "antiferromagnetic", "kind_of_order_is_decided_in_this_method": false}, "notes_on_the_results": {"notes": ["The remaining notes are on the crystal's structure and ground state.", "The magnetic order is undecided, since the lowest states are too close to rank with confidence.", "The gap depends on the order: in r²SCAN+U+rVV10 and on the same k-points, another state, with a net moment of 5.0 μB per formula unit, has a gap that is 0.17 eV narrower."]}, "run_times": {"this_property": ["Our DFT code, r²SCAN+U+rVV10 single point with Bader charges (18 atoms, 75 k-points, spin-polarised): 25 s on 16 vCPUs (AMD EPYC)."]}}